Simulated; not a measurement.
{"formula": "C10H10N2S6Zn", "space_group": "C2/c", "property": "refractive index and optical absorption", "method": {"name": "r²SCAN+rVV10 by independent particles, moved to HSE06's gap, without excitons, local fields, phonons or spin–orbit coupling", "program": "dft", "known_error": "In our tests on three crystals of molecules or rare-gas atoms the refractive index was 6 to 9% too high, partly because their relaxed cells are denser than the measured ones."}, "notes": ["Local fields, which are strong in a molecule or a molecular ion, would lower the index most along its bonds, and can halve the birefringence.", "The onsets rest on HSE06's gap, which is too narrow in such crystals, and leave out excitons, which lower a real edge and so take back much of that error, or reverse it. In our two tests, that gap lay 0.3 and 0.4 eV above the measured edge of absorption.", "Coordinates of k are in the reciprocal axes of the conventional cell.", "The remaining notes are on the crystal's structure and ground state.", "In a crystal of molecules, the gap in r²SCAN+rVV10 was typically 35 to 45% narrower than by G₀W₀ in our tests."], "values": {"refractive_index_at_long_wavelengths": 1.93, "electronic_permittivity": 3.71, "refractive_index_at_589_nm": 2.0, "refractive_index_at_589_nm_by_polarisation": {"at 15° from c": 1.84, "along b": 2.04, "at 38° from a": 2.12}, "birefringence_at_long_wavelengths": 0.234, "birefringence_at_589_nm": 0.282, "abbe_number": 16, "onset_of_direct_absorption_at_1_per_μm_eV": 3.35, "onset_above_band_gap_eV": 0.06, "onset_of_direct_absorption_at_10_per_μm_eV": 3.75, "direct_absorption_at_589_nm_per_μm": 0, "efficiency_of_an_ideal_solar_cell_0.5_μm_thick_by_direct_absorption_percent": 1.9}, "structure": {"cell": {"a": 13.258, "b": 8.854, "c": 14.413, "beta": 112.42}, "sites": [["N", "8f", 0.0204, 0.0766, 0.3672], ["H", "8f", 0.0563, 0.3547, 0.5836], ["H", "8f", 0.1248, 0.3258, 0.0598], ["H", "8f", 0.1416, 0.1428, 0.1941], ["H", "8f", 0.1827, 0.0216, 0.4393], ["H", "8f", 0.2128, 0.1973, 0.5829], ["Zn", "4e", 0, 0.9321, 0.25], ["C", "8f", 0.0464, 0.2776, 0.5223], ["C", "8f", 0.0541, 0.2614, 0.0563], ["C", "8f", 0.064, 0.1592, 0.132], ["C", "8f", 0.1175, 0.0922, 0.4432], ["C", "8f", 0.1335, 0.1907, 0.5221], ["S", "8f", 0.0841, 0.4581, 0.2666], ["S", "8f", 0.1554, 0.3719, 0.8667], ["S", "8f", 0.1632, 0.1862, 0.784]], "relaxed_in": "r²SCAN+rVV10", "starting_structure": "a measured one from the Crystallography Open Database"}, "ground_state": {"method": "r²SCAN+rVV10", "program": "dft", "energy_above_hull_meV_per_atom": 187, "magnetic_order": "none"}, "notes_on_the_results": {"notes": ["Every transition is moved up by 0.84 eV, which makes the least direct gap 3.34 eV, as in HSE06. The band gap in HSE06 is 3.30 eV, and without phonons nothing is absorbed between the two.", "The transition across r²SCAN+rVV10's least direct gap, at the zone-boundary point k = (0.5, 0.5, 0), is forbidden or nearly so: its Kane energy 2|p|²/m is under 0.01 eV. The first transition at that point whose mean Kane energy is 1 eV or more lies 2.01 eV higher.", "Some polarisation reaches 1 per μm at 3.34 eV, and at 3.70 eV all of them do, a spread of 0.36 eV. The first polarisation lies perpendicular to the bc plane and the last at 8° from c, 83° apart.", "Up to 10 eV, the mean ε₂, smoothed by 0.1 eV, has peaks of 1.7 at 4.3 eV, 5.1 at 5.8 eV, 4.7 at 6.4 eV and 3.5 at 9.0 eV.", "The remaining notes are on the crystal's structure and ground state.", "Its volume ends 5% smaller than in the measured structure from which it began. The calculation leaves out thermal and zero-point expansion."]}, "run_times": {"this_property": ["HSE06 single point with band energies (58 atoms, 15 k-points, bands at 5 k-points): 23 s on 32 vCPUs (AMD EPYC).", "r²SCAN+rVV10 single point with independent-particle optics (58 atoms, 30 k-points, 277 bands, k·p interpolation between the k-points): 77 s on 16 vCPUs (Intel Xeon).", "r²SCAN+rVV10 single point with independent-particle optics (58 atoms, 30 k-points, 1 k-point for the optics, 89 empty bands): 30 s on 16 vCPUs (AMD EPYC).", "Together these used 41 vCPU-minutes."]}}